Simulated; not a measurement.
{"formula": "Re2O5(SO4)2", "space_group": "Pba2", "property": "phonon spectrum", "method": {"name": "harmonic phonons by finite displacements in r²SCAN+rVV10", "program": "The DFT code for the forces and phonopy 4.13 for the interpolation, with our own scripts for the force constants and sums", "known_error": "In our tests of r²SCAN on insulators without moments, the highest optical frequency at Γ, without any longitudinal shift, was typically 1.3% from the measured one (91 crystals) and the entropy at 298 K 1.2% (62), with nine in ten within about 6 and 4%, but one soft polar mode was 30% too low."}, "notes": ["The force constants are from frozen waves at 8 distinct wavevectors, on a superlattice that is at least 11 Å across.", "The LO–TO splitting is from Born charges and ε∞ found by perturbation theory with r²SCAN.", "The optical frequencies at Γ are without the shift of the longitudinal modes.", "The sums over the modes are given whether or not the crystal survives to each temperature, and leave out anharmonicity and thermal expansion.", "An instability between the calculated wavevectors could be missed, as could a weak one to a uniform strain.", "The Debye temperature is that of a Debye spectrum with the same mean frequency, and can lie far from the usual one, which rests on the sound waves.", "The dispersion's lines are in the reciprocal axes of the conventional cell, and run from Γ up to the wave that doubles the primitive cell. A point with * is interpolated, which is least sure for the lowest branches, and can make a real mode imaginary. At ζ = 0 the longitudinal modes have their shift for that direction. Only the lowest and the highest modes are listed, and … stands for the rest.", "Wavevectors q are in the reciprocal axes of the conventional cell.", "The values leave out spin–orbit coupling.", "The remaining notes are on the crystal's structure and ground state.", "The gap in r²SCAN+rVV10 is typically 20 to 30% too narrow, by our tests.", "With spin–orbit coupling a gap in r²SCAN+rVV10 is usually too narrow, so it needn't be nearer the real one than the gap without."], "caution": "Some of these results are doubtful; see the notes after them.", "structure": {"cell": {"a": 8.336, "b": 9.63, "c": 5.871}, "sites": [["Re", "4c", 0.1794, 0.1073, 0], ["S", "4c", 0.1358, 0.8244, 0.3337], ["O", "2a", 0, 0, 0.9217], ["O", "4c", 0.0375, 0.1463, 0.3068], ["O", "4c", 0.1101, 0.258, 0.8959], ["O", "4c", 0.159, 0.6868, 0.1973], ["O", "4c", 0.1808, 0.8062, 0.5639], ["O", "4c", 0.1929, 0.5506, 0.7995], ["O", "4c", 0.2328, 0.9294, 0.2096]], "relaxed_in": "r²SCAN+rVV10", "starting_structure": "a measured one from the Crystallography Open Database"}, "values": {"has_imaginary_modes": null, "highest_frequency_cm-1": 1406, "optical_frequencies_at_gamma_cm-1": [37, 44, 53, 68, 73, 74, 96, 114, 117, 138, 152, 153, 160, 165, 167, 173, 176, 177, 188, 189, 198, 201, 202, 212, 213, 220, 223, 228, 229, 232, 236, 243, 253, 254, 255, 260, 265, 266, 267, 282, 307, 323, 339, 341, 354, 376, 380, 396, 400, 401, 401, 419, 426, 441, 444, 456, 461, 465, 471, 479, 479, 568, 569, 573, 576, 620, 622, 625, 627, 643, 644, 645, 658, 756, 766, 835, 891, 902, 919, 1000, 1004, 1011, 1017, 1022, 1025, 1027, 1032, 1036, 1044, 1061, 1071, 1085, 1090, 1129, 1144, 1361, 1363, 1364, 1365], "highest_longitudinal_frequency_at_gamma_cm-1": 1406, "frequencies_at_zone_boundary_cm-1": {"q = (1/2, 1/2, 1/2)": [4, 4, 39, 39, 52, 52, 66, 66, 81, 81, 125, 125, 141, 141, 152, 152, 156, 156, 175, 175, 192, 192, 192, 192, 204, 204, 219, 219, 221, 221, 228, 228, 236, 236, 245, 245, 252, 252, 259, 259, 272, 272, 291, 291, 332, 332, 347, 347, 374, 374, 400, 400, 402, 402, 428, 428, 443, 443, 457, 457, 466, 466, 481, 481, 569, 569, 579, 579, 623, 623, 625, 625, 648, 648, 650, 650, 756, 756, 885, 885, 907, 907, 1004, 1004, 1009, 1009, 1023, 1023, 1031, 1031, 1040, 1040, 1068, 1068, 1080, 1080, 1135, 1135, 1366, 1366, 1379, 1379], "q = (0, 0, 1/2)": [18, 19, 38, 39, 43, 48, 55, 59, 70, 90, 120, 123, 135, 141, 150, 162, 166, 168, 175, 177, 178, 189, 190, 192, 198, 206, 211, 212, 220, 224, 231, 235, 235, 238, 242, 245, 250, 253, 260, 263, 267, 269, 279, 307, 322, 338, 342, 355, 372, 377, 396, 399, 400, 402, 428, 430, 442, 444, 457, 460, 461, 472, 479, 481, 567, 570, 573, 582, 620, 625, 625, 627, 643, 645, 645, 660, 752, 760, 849, 896, 904, 910, 1002, 1006, 1008, 1012, 1023, 1027, 1030, 1033, 1035, 1038, 1061, 1073, 1079, 1087, 1124, 1136, 1364, 1366, 1366, 1406], "q = (1/2, 0, 1/2)": [19, 19, 36, 36, 52, 52, 68, 68, 76, 76, 128, 128, 135, 135, 151, 151, 167, 167, 170, 170, 184, 184, 197, 197, 205, 205, 214, 214, 220, 220, 228, 228, 237, 237, 247, 247, 253, 253, 263, 263, 275, 275, 290, 290, 335, 335, 345, 345, 374, 374, 398, 398, 403, 403, 427, 427, 443, 443, 457, 457, 469, 469, 478, 478, 569, 569, 579, 579, 624, 624, 625, 625, 643, 643, 655, 655, 766, 766, 866, 866, 915, 915, 1003, 1003, 1009, 1009, 1023, 1023, 1035, 1035, 1037, 1037, 1068, 1068, 1080, 1080, 1135, 1135, 1363, 1363, 1383, 1383], "q = (0, 1/2, 1/2)": [21, 21, 31, 31, 55, 55, 69, 69, 83, 83, 121, 121, 145, 145, 154, 154, 166, 166, 168, 168, 183, 183, 193, 193, 205, 205, 209, 209, 224, 224, 226, 226, 238, 238, 244, 244, 254, 254, 263, 263, 277, 277, 293, 293, 332, 332, 350, 350, 375, 375, 398, 398, 400, 400, 428, 428, 442, 442, 458, 458, 468, 468, 479, 479, 568, 568, 578, 578, 624, 624, 625, 625, 645, 645, 652, 652, 770, 770, 872, 872, 910, 910, 1006, 1006, 1011, 1011, 1026, 1026, 1029, 1029, 1037, 1037, 1070, 1070, 1079, 1079, 1131, 1131, 1364, 1364, 1384, 1384], "q = (1/2, 0, 0)": [30, 30, 46, 46, 56, 56, 66, 66, 80, 80, 119, 119, 138, 138, 157, 157, 165, 165, 170, 170, 188, 188, 200, 200, 205, 205, 216, 216, 221, 221, 225, 225, 242, 242, 246, 246, 256, 256, 265, 265, 277, 277, 297, 297, 335, 335, 347, 347, 378, 378, 397, 397, 403, 403, 422, 422, 443, 443, 461, 461, 469, 469, 477, 477, 569, 569, 576, 576, 624, 624, 626, 626, 643, 643, 654, 654, 783, 783, 876, 876, 917, 917, 1001, 1001, 1014, 1014, 1024, 1024, 1032, 1032, 1048, 1048, 1070, 1070, 1084, 1084, 1152, 1152, 1363, 1363, 1365, 1365], "q = (0, 1/2, 0)": [33, 33, 42, 42, 56, 56, 62, 62, 86, 86, 122, 122, 148, 148, 157, 157, 161, 161, 172, 172, 188, 188, 198, 198, 199, 199, 215, 215, 224, 224, 225, 225, 237, 237, 246, 246, 250, 250, 265, 265, 280, 280, 304, 304, 335, 335, 349, 349, 378, 378, 397, 397, 402, 402, 422, 422, 442, 442, 460, 460, 469, 469, 480, 480, 570, 570, 574, 574, 622, 622, 626, 626, 645, 645, 651, 651, 788, 788, 886, 886, 920, 920, 1002, 1002, 1017, 1017, 1028, 1028, 1036, 1036, 1045, 1045, 1079, 1079, 1080, 1080, 1138, 1138, 1363, 1363, 1365, 1365], "q = (1/2, 1/2, 0)": [41, 41, 49, 49, 52, 52, 65, 65, 76, 76, 127, 127, 137, 137, 155, 155, 161, 161, 175, 175, 185, 185, 191, 191, 206, 206, 221, 221, 222, 222, 232, 232, 239, 239, 242, 242, 253, 253, 267, 267, 271, 271, 297, 297, 332, 332, 346, 346, 377, 377, 400, 400, 401, 401, 422, 422, 443, 443, 461, 461, 466, 466, 481, 481, 568, 568, 576, 576, 622, 622, 625, 625, 648, 648, 650, 650, 762, 762, 900, 900, 910, 910, 1002, 1002, 1013, 1013, 1023, 1023, 1032, 1032, 1049, 1049, 1069, 1069, 1084, 1084, 1148, 1148, 1363, 1363, 1365, 1365]}, "dispersion_cm-1": {"(ζ, 0, 0)": {"ζ = 0": [0, 0, 0, 37, 44, 54, 70, 73, 74, 95, 114, 117, 138, 153, 153, 160, 167, "…", 1156, 1363, 1364, 1364, 1365], "ζ = 1/4*": [17, 28, 28, 37, 51, 58, 69, 72, 72, 91, 117, 118, 134, 149, 159, 160, "…", 1155, 1363, 1363, 1365, 1365], "ζ = 1/2": [30, 30, 46, 46, 56, 56, 66, 66, 80, 80, 119, 119, 138, 138, 157, 157, 165, 165, 170, 170, 188, 188, 200, 200, 205, 205, 216, 216, 221, 221, "…", 1070, 1070, 1084, 1084, 1152, 1152, 1363, 1363, 1365, 1365]}, "(0, ζ, 0)": {"ζ = 0": [0, 0, 0, 37, 44, 53, 68, 73, 74, 95, 114, 117, 138, 152, 160, 162, 165, "…", 1146, 1361, 1364, 1365, 1365], "ζ = 1/4*": [18, 25, 33, 42, 48, 49, 65, 71, 80, 92, 112, 129, 133, 153, 158, "…", 1144, 1361, 1364, 1365, 1365], "ζ = 1/2": [33, 33, 42, 42, 56, 56, 62, 62, 86, 86, 122, 122, 148, 148, 157, 157, 161, 161, 172, 172, 188, 188, 198, 198, 199, 199, 215, 215, 224, 224, "…", 1079, 1079, 1080, 1080, 1138, 1138, 1363, 1363, 1365, 1365]}, "(0, 0, ζ)": {"ζ = 0": [0, 0, 0, 37, 44, 53, 68, 73, 74, 95, 114, 117, 138, 152, 153, 161, 165, "…", 1144, 1361, 1363, 1364, 1406], "ζ = 1/4*": [20, 22, 31, 33, 52, 58, 59, 61, 67, 94, 118, 124, 129, 142, 156, "…", 1140, 1363, 1365, 1365, 1406], "ζ = 1/2": [18, 19, 38, 39, 43, 48, 55, 59, 70, 90, 120, 123, 135, 141, 150, "…", 1136, 1364, 1366, 1366, 1406]}}, "density_of_states": {"bin_width_cm-1": 100, "percent_of_modes": [10, 14, 19, 8, 12, 4, 8, 2, 2, 2, 14, 2, 0, 4, 0]}, "mean_frequency_cm-1": 497, "mean_frequency_by_element_cm-1": {"Re": 197, "S": 675, "O": 516}, "debye_temperature_of_the_mean_frequency_K": 954, "widest_gap_cm-1": 205, "branch_groups": [{"branches": 10, "range_cm-1": [0, 95], "kinetic_energy_percent": {"Re": 56, "O": 37}}, {"branches": 34, "range_cm-1": [111, 307], "kinetic_energy_percent": {"O": 78, "Re": 13}}, {"branches": 4, "range_cm-1": [322, 357], "kinetic_energy_percent": {"O": 82}}, {"branches": 2, "range_cm-1": [372, 381], "kinetic_energy_percent": {"O": 95}}, {"branches": 4, "range_cm-1": [395, 403], "kinetic_energy_percent": {"O": 92}}, {"branches": 2, "range_cm-1": [419, 430], "kinetic_energy_percent": {"O": 85, "Re": 14}}, {"branches": 2, "range_cm-1": [441, 445], "kinetic_energy_percent": {"O": 96}}, {"branches": 6, "range_cm-1": [456, 482], "kinetic_energy_percent": {"O": 94}}, {"branches": 4, "range_cm-1": [567, 582], "kinetic_energy_percent": {"O": 83, "S": 17}}, {"branches": 4, "range_cm-1": [620, 629], "kinetic_energy_percent": {"O": 74, "S": 26}}, {"branches": 4, "range_cm-1": [642, 660], "kinetic_energy_percent": {"O": 62, "S": 36}}, {"branches": 2, "range_cm-1": [752, 835], "kinetic_energy_percent": {"O": 89}}, {"branches": 4, "range_cm-1": [842, 920], "kinetic_energy_percent": {"O": 82, "S": 17}}, {"branches": 14, "range_cm-1": [1000, 1090], "kinetic_energy_percent": {"O": 86}}, {"branches": 2, "range_cm-1": [1124, 1156], "kinetic_energy_percent": {"O": 68, "S": 31}}, {"branches": 4, "range_cm-1": [1361, 1406], "kinetic_energy_percent": {"O": 58, "S": 41}}], "zero_point_energy_meV_per_atom": 92.5, "vibrational_free_energy_meV_per_atom": {"50 K": 92, "100 K": 90, "200 K": 81, "298 K": 65, "600 K": -14, "1000 K": -169}, "vibrational_entropy_J_per_K_mol_atoms": {"50 K": 2.2, "100 K": 5.5, "200 K": 12.3, "298 K": 18.1, "600 K": 31.3, "1000 K": 42.8}, "isochoric_heat_capacity_J_per_K_mol_atoms": {"50 K": 3.0, "100 K": 7.0, "200 K": 12.7, "298 K": 16.2, "600 K": 21.4, "1000 K": 23.4}, "isochoric_specific_heat_at_298_K_J_per_g_K": 0.427, "mean_on_site_force_constant_N_per_m": {"Re": 1017, "S": 1197, "O": 368}, "rms_displacement_along_one_axis_at_298_K_Å": null, "rms_displacement_along_one_axis_at_0_K_Å": null, "rms_displacement_by_axis_at_298_K_Å": null}, "ground_state": {"method": "r²SCAN+rVV10", "program": "dft", "energy_above_hull_meV_per_atom": 0, "magnetic_order": "none"}, "notes_on_the_results": {"notes": ["The mode of 4 cm⁻¹ at q = (1/2, 1/2, 1/2) is within the calculation's noise of zero, and so might be imaginary.", "The zone's boundary is listed only where a wave doubles the cell. The softest mode there has 47% of its kinetic energy on O and 45% on Re. O moves furthest.", "A mode at Γ or on the zone's boundary is too soft, beside the calculation's noise, to be sure of its frequency or that it's real, so the displacements are unsettled and may be far off, and the sums at 50 to 200 K are less sure than the rest."]}, "run_times": {"this_property": ["r²SCAN+rVV10 single point, 235 runs: from 15 s (34 atoms, 64 k-points) to 2.3 min (68 atoms, 32 k-points) on 16 vCPUs, summing to 2.8 h.", "r²SCAN DFPT permittivity and Born charges with their ground state (34 atoms, 36 k-points, further k-points of its own for the field's response): 39 s on 16 vCPUs (Intel Xeon).", "phonopy, phonon spectrum and thermal properties from given force constants (34 atoms): 7 s on 4 vCPUs (AMD EPYC).", "phonopy, phonon density of states from given force constants (34 atoms): 3 s on 4 vCPUs (AMD EPYC).", "phonopy, phonon dispersion from given force constants (34 atoms): 2 s on 4 vCPUs (AMD EPYC).", "Together these used 45 vCPU-hours."]}}